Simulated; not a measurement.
{"material": "amorphous Ta₀.₇Sc₀.₃O₂.₂ on 4H-SiC", "family": "amorphous insulators on GaN and silicon carbide", "design": {"channel": "4H-SiC", "host": "Ta", "guest": "Sc", "share": 0.3, "nitrogen": 0}, "what": "one periodic stack of amorphous Ta₀.₇Sc₀.₃O₂.₂ and 4H-SiC(0001), with two interfaces", "formula": "Sc9Ta21C120H24O78Si120", "method": "Quenched from the melt with the learned potential PET-MAD, and partly relaxed in r²SCAN with the channel's inner planes held. The barriers use this stack's line-up, HSE06 edges for the channel, and dielectric-dependent PBE0 edges for the vibrating glass. The channel is two mirrored halves, whose backs are capped with hydrogen and face each other across a gap.", "check_against_measurements": {"summary": "Barriers for holes were compared with 18 photoemission values from three groups, mostly of simple oxides on GaN. A change of insulator within one group's values was 0.63 eV off, against 1.03 eV for predicting no change, but among the metal oxides alone it was hardly better than predicting no change. Barriers for electrons failed the same check (1.6 eV off, no better than no change), and oxynitrides, the interface's own dipole and the other properties are unchecked.", "properties": {"barrier for holes": {"bar": "missed, with an error in a change of 0.63 eV, where 0.5 was allowed and predicting no change gives 1.03", "least_change_taken_as_resolved": "0.65 eV"}}, "failed": {"barrier for electrons": "an error in a change of 1.63 eV, against a bar of 0.50 and 1.60 for predicting no change"}}, "known_limit": "Against 12 measured cases on GaN and SiC, ten of this method's conduction edges were within about 0.8 eV, as often high as low. MgO's was about 3 eV too low, and that of an oxide of Al and Ti 1.5 eV too high. So a change in the barrier for electrons between insulators was no better than predicting none.", "caveats": ["By our own rule, a cell is partly crystallised if its cations' strongest Bragg peak is over half a perfect crystal's. Glassy ones have 0.15 to 0.4 of it, and some lie between.", "The hybrid's gaps of these glasses can miss those of real films by about 2 eV either way. Silica's is 9.9 eV against a measured 8.9 (Afanas'ev and Stesmans, 2000), and MgO's barriers on GaN are 2.3 eV for holes and 0.1 for electrons, against a measured 1.2 and 2.8 (Supardan and colleagues, 2019)."], "quench_ps": 13.8, "partly_crystallised": false, "strongest_bragg_peak_of_the_cations": 0.335, "barriers_ev": {"electrons": 0.412, "holes": 2.281}, "r2scan_gap_at_one_k_point_ev": 2.627, "largest_force_left_ev_angstrom": 0.085, "structure_from_learned_potential": {"lattice_angstrom": [[9.228, 5.328, 0.0], [-9.228, 5.328, 0.0], [0.0, 0.0, 47.517]], "sites_fractional": [["Si", 0.9999, 0.5025, 0.5765], ["Si", 0.1704, 0.8309, 0.5765], ["Si", 0.0011, 0.0005, 0.5772], ["Si", 0.1664, 0.3372, 0.5753], ["Si", 0.3339, 0.6684, 0.576], ["Si", 0.3378, 0.1691, 0.5774], ["Si", 0.4997, 0.5038, 0.5771], ["Si", 0.6729, 0.8375, 0.578], ["Si", 0.5022, 0.007, 0.5781], ["Si", 0.6742, 0.3438, 0.579], ["Si", 0.8371, 0.6676, 0.5748], ["Si", 0.841, 0.1759, 0.5768], ["C", 0.1678, 0.6658, 0.5626], ["C", 0.3352, 0.0024, 0.5638], ["C", 0.1691, 0.1683, 0.5645], ["C", 0.3345, 0.5025, 0.5628], ["C", 0.5044, 0.8384, 0.5651], ["C", 0.5034, 0.337, 0.5647], ["C", 0.6684, 0.6697, 0.5639], ["C", 0.8363, 0.0041, 0.5642], ["C", 0.6702, 0.1726, 0.5652], ["C", 0.8356, 0.5019, 0.5624], ["C", 0.0044, 0.8365, 0.5636], ["C", 0.003, 0.3387, 0.5623], ["Si", 0.1665, 0.666, 0.5234], ["Si", 0.3337, 0.0005, 0.524], ["Si", 0.1671, 0.1665, 0.5241], ["Si", 0.3333, 0.5004, 0.5235], ["Si", 0.5011, 0.8347, 0.5244], ["Si", 0.5009, 0.334, 0.5244], ["Si", 0.6665, 0.667, 0.5239], ["Si", 0.8335, 0.0005, 0.5241], ["Si", 0.6671, 0.168, 0.5246], ["Si", 0.8334, 0.4996, 0.5234], ["Si", 0.0011, 0.8341, 0.5238], ["Si", 0.0004, 0.3346, 0.5233], ["C", 0.1667, 0.5, 0.5106], ["C", 0.3333, 0.8333, 0.5106], ["C", 0.1667, 1.0, 0.5106], ["C", 0.3333, 0.3333, 0.5106], ["C", 0.5, 0.6667, 0.5106], ["C", 0.5, 0.1667, 0.5106], ["C", 0.6667, 0.5, 0.5106], ["C", 0.8333, 0.8333, 0.5106], ["C", 0.6667, 1.0, 0.5106], ["C", 0.8333, 0.3333, 0.5106], ["C", 0.0, 0.6667, 0.5106], ["C", 0.0, 0.1667, 0.5106], ["Si", 0.1667, 0.5, 0.4707], ["Si", 0.3333, 0.8333, 0.4707], ["Si", 0.1667, 1.0, 0.4707], ["Si", 0.3333, 0.3333, 0.4707], ["Si", 0.5, 0.6667, 0.4707], ["Si", 0.5, 0.1667, 0.4707], ["Si", 0.6667, 0.5, 0.4707], ["Si", 0.8333, 0.8333, 0.4707], ["Si", 0.6667, 1.0, 0.4707], ["Si", 0.8333, 0.3333, 0.4707], ["Si", 0.0, 0.6667, 0.4707], ["Si", 0.0, 0.1667, 0.4707], ["C", 0.1667, 0.6667, 0.4575], ["C", 0.3333, 0.0, 0.4575], ["C", 0.1667, 0.1667, 0.4575], ["C", 0.3333, 0.5, 0.4575], ["C", 0.5, 0.8333, 0.4575], ["C", 0.5, 0.3333, 0.4575], ["C", 0.6667, 0.6667, 0.4575], ["C", 0.8333, 0.0, 0.4575], ["C", 0.6667, 0.1667, 0.4575], ["C", 0.8333, 0.5, 0.4575], ["C", 0.0, 0.8333, 0.4575], ["C", 0.0, 0.3333, 0.4575], ["Si", 0.1667, 0.6667, 0.4177], ["Si", 0.3333, 0.0, 0.4177], ["Si", 0.1667, 0.1667, 0.4177], ["Si", 0.3333, 0.5, 0.4177], ["Si", 0.5, 0.8333, 0.4177], ["Si", 0.5, 0.3333, 0.4177], ["Si", 0.6667, 0.6667, 0.4177], ["Si", 0.8333, 0.0, 0.4177], ["Si", 0.6667, 0.1667, 0.4177], ["Si", 0.8333, 0.5, 0.4177], ["Si", 0.0, 0.8333, 0.4177], ["Si", 0.0, 0.3333, 0.4177], ["C", 1.0, 0.5, 0.4046], ["C", 0.1667, 0.8333, 0.4046], ["C", 0.0, 0.0, 0.4046], ["C", 0.1667, 0.3333, 0.4046], ["C", 0.3333, 0.6667, 0.4046], ["C", 0.3333, 0.1667, 0.4046], ["C", 0.5, 0.5, 0.4046], ["C", 0.6667, 0.8333, 0.4046], ["C", 0.5, 1.0, 0.4046], ["C", 0.6667, 0.3333, 0.4046], ["C", 0.8333, 0.6667, 0.4046], ["C", 0.8333, 0.1667, 0.4046], ["Si", 1.0, 0.5, 0.3648], ["Si", 0.1667, 0.8333, 0.3648], ["Si", 0.0, 0.0, 0.3648], ["Si", 0.1667, 0.3333, 0.3648], ["Si", 0.3333, 0.6667, 0.3648], ["Si", 0.3333, 0.1667, 0.3648], ["Si", 0.5, 0.5, 0.3648], ["Si", 0.6667, 0.8333, 0.3648], ["Si", 0.5, 1.0, 0.3648], ["Si", 0.6667, 0.3333, 0.3648], ["Si", 0.8333, 0.6667, 0.3648], ["Si", 0.8333, 0.1667, 0.3648], ["C", 0.1667, 0.6667, 0.3515], ["C", 0.3333, 0.0, 0.3515], ["C", 0.1667, 0.1667, 0.3515], ["C", 0.3333, 0.5, 0.3515], ["C", 0.5, 0.8333, 0.3515], ["C", 0.5, 0.3333, 0.3515], ["C", 0.6667, 0.6667, 0.3515], ["C", 0.8333, 0.0, 0.3515], ["C", 0.6667, 0.1667, 0.3515], ["C", 0.8333, 0.5, 0.3515], ["C", 0.0, 0.8333, 0.3515], ["C", 0.0, 0.3333, 0.3515], ["H", 0.1667, 0.6667, 0.329], ["H", 0.3333, 0.0, 0.329], ["H", 0.1667, 0.1667, 0.329], ["H", 0.3333, 0.5, 0.329], ["H", 0.5, 0.8333, 0.329], ["H", 0.5, 0.3333, 0.329], ["H", 0.6667, 0.6667, 0.329], ["H", 0.8333, 0.0, 0.329], ["H", 0.6667, 0.1667, 0.329], ["H", 0.8333, 0.5, 0.329], ["H", 0.0, 0.8333, 0.329], ["H", 0.0, 0.3333, 0.329], ["Si", 0.0011, 0.5012, 0.9991], ["Si", 0.1673, 0.8351, 0.9991], ["Si", 0.998, 0.001, 0.999], ["Si", 0.1689, 0.336, 0.0], ["Si", 0.333, 0.6664, 0.0008], ["Si", 0.333, 0.1654, 0.9993], ["Si", 0.499, 0.4968, 0.0012], ["Si", 0.6695, 0.8373, 0.9999], ["Si", 0.4974, 0.9995, 0.9986], ["Si", 0.6653, 0.3335, 0.0001], ["Si", 0.8335, 0.6669, 0.0009], ["Si", 0.8357, 0.1655, 0.9992], ["C", 0.1671, 0.6687, 0.0129], ["C", 0.3325, 0.0, 0.0128], ["C", 0.1673, 0.1667, 0.0123], ["C", 0.3353, 0.5019, 0.014], ["C", 0.5, 0.8346, 0.0127], ["C", 0.4984, 0.3309, 0.0136], ["C", 0.666, 0.6667, 0.0128], ["C", 0.8342, 0.0006, 0.014], ["C", 0.6664, 0.166, 0.0117], ["C", 0.8331, 0.4993, 0.0129], ["C", 0.001, 0.8343, 0.0125], ["C", 0.0005, 0.3344, 0.0127], ["Si", 0.1667, 0.6672, 0.0528], ["Si", 0.3331, 0.9999, 0.0527], ["Si", 0.1666, 0.1665, 0.0525], ["Si", 0.3337, 0.5004, 0.0533], ["Si", 0.5001, 0.8339, 0.0527], ["Si", 0.4994, 0.3325, 0.0532], ["Si", 0.6665, 0.6669, 0.0529], ["Si", 0.8337, 0.0003, 0.053], ["Si", 0.6666, 0.1663, 0.0523], ["Si", 0.8333, 0.4996, 0.0528], ["Si", 0.0005, 0.8338, 0.0527], ["Si", 0.9999, 0.3334, 0.0526], ["C", 0.1667, 0.5, 0.0661], ["C", 0.3333, 0.8333, 0.0661], ["C", 0.1667, 1.0, 0.0661], ["C", 0.3333, 0.3333, 0.0661], ["C", 0.5, 0.6667, 0.0661], ["C", 0.5, 0.1667, 0.0661], ["C", 0.6667, 0.5, 0.0661], ["C", 0.8333, 0.8333, 0.0661], ["C", 0.6667, 1.0, 0.0661], ["C", 0.8333, 0.3333, 0.0661], ["C", 0.0, 0.6667, 0.0661], ["C", 0.0, 0.1667, 0.0661], ["Si", 0.1667, 0.5, 0.106], ["Si", 0.3333, 0.8333, 0.106], ["Si", 0.1667, 1.0, 0.106], ["Si", 0.3333, 0.3333, 0.106], ["Si", 0.5, 0.6667, 0.106], ["Si", 0.5, 0.1667, 0.106], ["Si", 0.6667, 0.5, 0.106], ["Si", 0.8333, 0.8333, 0.106], ["Si", 0.6667, 1.0, 0.106], ["Si", 0.8333, 0.3333, 0.106], ["Si", 0.0, 0.6667, 0.106], ["Si", 0.0, 0.1667, 0.106], ["C", 0.1667, 0.6667, 0.1192], ["C", 0.3333, 0.0, 0.1192], ["C", 0.1667, 0.1667, 0.1192], ["C", 0.3333, 0.5, 0.1192], ["C", 0.5, 0.8333, 0.1192], ["C", 0.5, 0.3333, 0.1192], ["C", 0.6667, 0.6667, 0.1192], ["C", 0.8333, 0.0, 0.1192], ["C", 0.6667, 0.1667, 0.1192], ["C", 0.8333, 0.5, 0.1192], ["C", 0.0, 0.8333, 0.1192], ["C", 0.0, 0.3333, 0.1192], ["Si", 0.1667, 0.6667, 0.159], ["Si", 0.3333, 0.0, 0.159], ["Si", 0.1667, 0.1667, 0.159], ["Si", 0.3333, 0.5, 0.159], ["Si", 0.5, 0.8333, 0.159], ["Si", 0.5, 0.3333, 0.159], ["Si", 0.6667, 0.6667, 0.159], ["Si", 0.8333, 0.0, 0.159], ["Si", 0.6667, 0.1667, 0.159], ["Si", 0.8333, 0.5, 0.159], ["Si", 0.0, 0.8333, 0.159], ["Si", 0.0, 0.3333, 0.159], ["C", 1.0, 0.5, 0.1721], ["C", 0.1667, 0.8333, 0.1721], ["C", 0.0, 0.0, 0.1721], ["C", 0.1667, 0.3333, 0.1721], ["C", 0.3333, 0.6667, 0.1721], ["C", 0.3333, 0.1667, 0.1721], ["C", 0.5, 0.5, 0.1721], ["C", 0.6667, 0.8333, 0.1721], ["C", 0.5, 1.0, 0.1721], ["C", 0.6667, 0.3333, 0.1721], ["C", 0.8333, 0.6667, 0.1721], ["C", 0.8333, 0.1667, 0.1721], ["Si", 1.0, 0.5, 0.212], ["Si", 0.1667, 0.8333, 0.212], ["Si", 0.0, 0.0, 0.212], ["Si", 0.1667, 0.3333, 0.212], ["Si", 0.3333, 0.6667, 0.212], ["Si", 0.3333, 0.1667, 0.212], ["Si", 0.5, 0.5, 0.212], ["Si", 0.6667, 0.8333, 0.212], ["Si", 0.5, 1.0, 0.212], ["Si", 0.6667, 0.3333, 0.212], ["Si", 0.8333, 0.6667, 0.212], ["Si", 0.8333, 0.1667, 0.212], ["C", 0.1667, 0.6667, 0.2252], ["C", 0.3333, 0.0, 0.2252], ["C", 0.1667, 0.1667, 0.2252], ["C", 0.3333, 0.5, 0.2252], ["C", 0.5, 0.8333, 0.2252], ["C", 0.5, 0.3333, 0.2252], ["C", 0.6667, 0.6667, 0.2252], ["C", 0.8333, 0.0, 0.2252], ["C", 0.6667, 0.1667, 0.2252], ["C", 0.8333, 0.5, 0.2252], ["C", 0.0, 0.8333, 0.2252], ["C", 0.0, 0.3333, 0.2252], ["H", 0.1667, 0.6667, 0.2477], ["H", 0.3333, 0.0, 0.2477], ["H", 0.1667, 0.1667, 0.2477], ["H", 0.3333, 0.5, 0.2477], ["H", 0.5, 0.8333, 0.2477], ["H", 0.5, 0.3333, 0.2477], ["H", 0.6667, 0.6667, 0.2477], ["H", 0.8333, 0.0, 0.2477], ["H", 0.6667, 0.1667, 0.2477], ["H", 0.8333, 0.5, 0.2477], ["H", 0.0, 0.8333, 0.2477], ["H", 0.0, 0.3333, 0.2477], ["O", 0.5756, 0.2939, 0.7121], ["O", 0.0088, 0.5166, 0.9653], ["Ta", 0.3406, 0.5056, 0.9406], ["Ta", 0.8646, 0.0353, 0.9369], ["Sc", 0.5023, 0.686, 0.6401], ["Sc", 0.5284, 0.8471, 0.9377], ["O", 0.3919, 0.7637, 0.66], ["Sc", 0.4118, 0.1688, 0.7409], ["O", 0.6712, 0.8285, 0.6673], ["O", 0.0239, 0.654, 0.6562], ["O", 0.5917, 0.2679, 0.7723], ["Ta", 0.8584, 0.9137, 0.6439], ["O", 0.7035, 0.2827, 0.8196], ["O", 0.2, 0.7222, 0.8074], ["O", 0.8538, 0.8507, 0.9177], ["O", 0.8719, 0.2037, 0.6102], ["O", 0.0482, 0.1832, 0.719], ["O", 0.4771, 0.368, 0.8155], ["O", 0.4252, 0.9946, 0.7446], ["O", 0.9876, 0.0012, 0.9651], ["Ta", 0.1654, 0.1414, 0.6939], ["O", 0.3454, 0.1599, 0.9641], ["O", 0.2246, 0.0457, 0.7168], ["O", 0.6877, 0.445, 0.6687], ["O", 0.478, 0.166, 0.9193], ["O", 0.2798, 0.9196, 0.6569], ["O", 0.8198, 0.7219, 0.6566], ["O", 0.9995, 0.4232, 0.7959], ["O", 0.4672, 0.0028, 0.8062], ["O", 0.3461, 0.1752, 0.6127], ["Sc", 0.3206, 0.3354, 0.6355], ["O", 0.3348, 0.6705, 0.6105], ["O", 0.4447, 0.4998, 0.6636], ["Sc", 0.1354, 0.637, 0.9357], ["O", 0.8315, 0.6677, 0.9663], ["O", 0.8461, 0.6618, 0.6087], ["Sc", 0.1717, 0.3109, 0.8933], ["O", 0.2096, 0.971, 0.9023], ["O", 0.4813, 0.5079, 0.6112], ["O", 0.1507, 0.1941, 0.8102], ["O", 0.695, 0.9913, 0.9178], ["O", 0.3492, 0.3495, 0.9194], ["O", 0.9444, 0.0111, 0.7675], ["Ta", 0.0067, 0.313, 0.6407], ["O", 0.9856, 0.9875, 0.6121], ["Ta", 0.321, 0.9856, 0.9354], ["O", 0.756, 0.932, 0.7187], ["O", 0.3423, 0.3212, 0.7145], ["O", 0.4789, 0.9886, 0.9639], ["O", 0.4963, 0.6585, 0.9233], ["O", 0.1807, 0.8109, 0.6098], ["O", 0.3158, 0.1013, 0.7826], ["O", 0.3341, 0.8297, 0.9213], ["O", 0.274, 0.4187, 0.8579], ["O", 0.8814, 0.4851, 0.7172], ["Ta", 0.8799, 0.0913, 0.7411], ["O", 0.1927, 0.3587, 0.9666], ["O", 0.9355, 0.7605, 0.722], ["Ta", 0.7596, 0.3348, 0.695], ["O", 0.8124, 0.1945, 0.7645], ["O", 0.66, 0.495, 0.9172], ["Ta", 0.5154, 0.3349, 0.9382], ["O", 0.0908, 0.9151, 0.8323], ["Ta", 0.8024, 0.3424, 0.7851], ["Ta", 0.5122, 0.4266, 0.693], ["O", 0.3083, 0.5002, 0.7976], ["Sc", 0.6769, 0.0084, 0.6822], ["Ta", 0.8414, 0.5423, 0.6391], ["O", 0.3705, 0.7462, 0.7684], ["O", 0.493, 0.0239, 0.6125], ["Ta", 0.9817, 0.6567, 0.7467], ["O", 0.1295, 0.1391, 0.8691], ["O", 0.4892, 0.4768, 0.9661], ["Ta", 0.8299, 0.675, 0.9276], ["O", 0.996, 0.1778, 0.9142], ["O", 0.1536, 0.5046, 0.6511], ["O", 0.8521, 0.0894, 0.6562], ["O", 0.193, 0.4957, 0.9165], ["O", 0.6851, 0.8353, 0.6131], ["O", 0.1766, 0.8451, 0.9636], ["O", 0.6471, 0.3381, 0.9656], ["Ta", 0.302, 0.3647, 0.8229], ["O", 0.0004, 0.9757, 0.6756], ["Ta", 0.1999, 0.0209, 0.8629], ["Ta", 0.1955, 0.5828, 0.7855], ["O", 0.8695, 0.364, 0.6593], ["Ta", 0.498, 0.1976, 0.8095], ["Ta", 0.2142, 0.7055, 0.6409], ["O", 0.986, 0.6647, 0.9148], ["Ta", 0.3336, 0.8956, 0.7773], ["O", 0.1172, 0.8329, 0.7679], ["O", 0.6191, 0.5917, 0.7128], ["O", 0.3795, 0.1332, 0.846], ["O", 0.8404, 0.533, 0.7727], ["O", 0.5817, 0.1253, 0.6685], ["O", 0.332, 0.66, 0.9655], ["Sc", 0.7904, 0.7713, 0.6995], ["O", 0.693, 0.3728, 0.6131], ["O", 0.9909, 0.5012, 0.6112], ["O", 0.7854, 0.1831, 0.7089], ["O", 0.8423, 0.1558, 0.9653], ["Sc", 0.0969, 0.0015, 0.7931], ["O", 0.135, 0.2578, 0.6605], ["O", 0.1145, 0.5875, 0.7487], ["Ta", 0.4245, 0.0874, 0.6446], ["O", 0.1597, 0.3362, 0.6099], ["O", 0.3593, 0.2123, 0.666], ["O", 0.676, 0.8505, 0.9659]]}, "structure_after_r2scan": {"lattice_angstrom": [[9.228, 5.328, 0.0], [-9.228, 5.328, 0.0], [0.0, 0.0, 47.517]], "sites_fractional": [["Si", 0.9984, 0.4986, 0.5764], ["Si", 0.1669, 0.8284, 0.5762], ["Si", 0.9965, 0.997, 0.5777], ["Si", 0.1642, 0.3354, 0.575], ["Si", 0.3309, 0.6662, 0.5759], ["Si", 0.3344, 0.1662, 0.5769], ["Si", 0.4959, 0.4995, 0.577], ["Si", 0.6678, 0.8322, 0.5778], ["Si", 0.4987, 0.0039, 0.5779], ["Si", 0.672, 0.3417, 0.579], ["Si", 0.8354, 0.665, 0.5754], ["Si", 0.8381, 0.1725, 0.5771], ["C", 0.1652, 0.6637, 0.5626], ["C", 0.3321, 0.9996, 0.5637], ["C", 0.1656, 0.1656, 0.5647], ["C", 0.3324, 0.501, 0.5628], ["C", 0.5012, 0.8359, 0.5651], ["C", 0.5009, 0.3342, 0.5646], ["C", 0.6661, 0.6657, 0.5641], ["C", 0.8323, 0.0007, 0.5645], ["C", 0.6678, 0.1701, 0.5655], ["C", 0.8344, 0.5, 0.5626], ["C", 0.0016, 0.8344, 0.5638], ["C", 0.0, 0.335, 0.5622], ["Si", 0.166, 0.6655, 0.5234], ["Si", 0.3331, 1.0, 0.5239], ["Si", 0.1662, 0.1659, 0.5241], ["Si", 0.333, 0.5002, 0.5234], ["Si", 0.5006, 0.8342, 0.5244], ["Si", 0.5007, 0.3336, 0.5243], ["Si", 0.6662, 0.6662, 0.524], ["Si", 0.8329, 1.0, 0.5242], ["Si", 0.6668, 0.1676, 0.5247], ["Si", 0.8333, 0.4994, 0.5235], ["Si", 0.0006, 0.8338, 0.5239], ["Si", 0.9999, 0.334, 0.5232], ["C", 0.1667, 0.5, 0.5106], ["C", 0.3333, 0.8333, 0.5106], ["C", 0.1667, 1.0, 0.5106], ["C", 0.3333, 0.3333, 0.5106], ["C", 0.5, 0.6667, 0.5106], ["C", 0.5, 0.1667, 0.5106], ["C", 0.6667, 0.5, 0.5106], ["C", 0.8333, 0.8333, 0.5106], ["C", 0.6667, 1.0, 0.5106], ["C", 0.8333, 0.3333, 0.5106], ["C", 0.0, 0.6667, 0.5106], ["C", 0.0, 0.1667, 0.5106], ["Si", 0.1667, 0.5, 0.4707], ["Si", 0.3333, 0.8333, 0.4707], ["Si", 0.1667, 1.0, 0.4707], ["Si", 0.3333, 0.3333, 0.4707], ["Si", 0.5, 0.6667, 0.4707], ["Si", 0.5, 0.1667, 0.4707], ["Si", 0.6667, 0.5, 0.4707], ["Si", 0.8333, 0.8333, 0.4707], ["Si", 0.6667, 1.0, 0.4707], ["Si", 0.8333, 0.3333, 0.4707], ["Si", 0.0, 0.6667, 0.4707], ["Si", 0.0, 0.1667, 0.4707], ["C", 0.1667, 0.6667, 0.4575], ["C", 0.3333, 0.0, 0.4575], ["C", 0.1667, 0.1667, 0.4575], ["C", 0.3333, 0.5, 0.4575], ["C", 0.5, 0.8333, 0.4575], ["C", 0.5, 0.3333, 0.4575], ["C", 0.6667, 0.6667, 0.4575], ["C", 0.8333, 0.0, 0.4575], ["C", 0.6667, 0.1667, 0.4575], ["C", 0.8333, 0.5, 0.4575], ["C", 0.0, 0.8333, 0.4575], ["C", 0.0, 0.3333, 0.4575], ["Si", 0.1667, 0.6667, 0.4177], ["Si", 0.3333, 0.0, 0.4177], ["Si", 0.1667, 0.1667, 0.4177], ["Si", 0.3333, 0.5, 0.4177], ["Si", 0.5, 0.8333, 0.4177], ["Si", 0.5, 0.3333, 0.4177], ["Si", 0.6667, 0.6667, 0.4177], ["Si", 0.8333, 0.0, 0.4177], ["Si", 0.6667, 0.1667, 0.4177], ["Si", 0.8333, 0.5, 0.4177], ["Si", 0.0, 0.8333, 0.4177], ["Si", 0.0, 0.3333, 0.4177], ["C", 1.0, 0.5, 0.4046], ["C", 0.1667, 0.8333, 0.4046], ["C", 0.0, 0.0, 0.4046], ["C", 0.1667, 0.3333, 0.4046], ["C", 0.3333, 0.6667, 0.4046], ["C", 0.3333, 0.1667, 0.4046], ["C", 0.5, 0.5, 0.4046], ["C", 0.6667, 0.8333, 0.4046], ["C", 0.5, 1.0, 0.4046], ["C", 0.6667, 0.3333, 0.4046], ["C", 0.8333, 0.6667, 0.4046], ["C", 0.8333, 0.1667, 0.4046], ["Si", 1.0, 0.5, 0.3648], ["Si", 0.1667, 0.8333, 0.3648], ["Si", 0.0, 0.0, 0.3648], ["Si", 0.1667, 0.3333, 0.3648], ["Si", 0.3333, 0.6667, 0.3648], ["Si", 0.3333, 0.1667, 0.3648], ["Si", 0.5, 0.5, 0.3648], ["Si", 0.6667, 0.8333, 0.3648], ["Si", 0.5, 1.0, 0.3648], ["Si", 0.6667, 0.3333, 0.3648], ["Si", 0.8333, 0.6667, 0.3648], ["Si", 0.8333, 0.1667, 0.3648], ["C", 0.1667, 0.6667, 0.3515], ["C", 0.3333, 0.0, 0.3515], ["C", 0.1667, 0.1667, 0.3515], ["C", 0.3333, 0.5, 0.3515], ["C", 0.5, 0.8333, 0.3515], ["C", 0.5, 0.3333, 0.3515], ["C", 0.6667, 0.6667, 0.3515], ["C", 0.8333, 0.0, 0.3515], ["C", 0.6667, 0.1667, 0.3515], ["C", 0.8333, 0.5, 0.3515], ["C", 0.0, 0.8333, 0.3515], ["C", 0.0, 0.3333, 0.3515], ["H", 0.1667, 0.6667, 0.329], ["H", 0.3333, 0.0, 0.329], ["H", 0.1667, 0.1667, 0.329], ["H", 0.3333, 0.5, 0.329], ["H", 0.5, 0.8333, 0.329], ["H", 0.5, 0.3333, 0.329], ["H", 0.6667, 0.6667, 0.329], ["H", 0.8333, 0.0, 0.329], ["H", 0.6667, 0.1667, 0.329], ["H", 0.8333, 0.5, 0.329], ["H", 0.0, 0.8333, 0.329], ["H", 0.0, 0.3333, 0.329], ["Si", 0.0002, 0.4997, 0.9994], ["Si", 0.166, 0.8333, 0.9998], ["Si", 0.9971, 0.999, 0.9992], ["Si", 0.168, 0.3346, 0.0001], ["Si", 0.3323, 0.6648, 0.0007], ["Si", 0.332, 0.1642, 0.9998], ["Si", 0.4982, 0.4954, 0.0011], ["Si", 0.669, 0.8364, 0.9999], ["Si", 0.4968, 0.9981, 0.9989], ["Si", 0.6646, 0.3323, 0.0], ["Si", 0.8328, 0.6655, 0.0009], ["Si", 0.8365, 0.1646, 0.9988], ["C", 0.1667, 0.6672, 0.0129], ["C", 0.3321, 0.9989, 0.013], ["C", 0.1662, 0.1655, 0.0123], ["C", 0.3347, 0.5005, 0.0139], ["C", 0.4994, 0.8332, 0.0126], ["C", 0.4981, 0.33, 0.0137], ["C", 0.6654, 0.6656, 0.0126], ["C", 0.8337, 0.9996, 0.0139], ["C", 0.6668, 0.1651, 0.0114], ["C", 0.8323, 0.4982, 0.0129], ["C", 0.9999, 0.8328, 0.0127], ["C", 0.9999, 0.3332, 0.0127], ["Si", 0.1667, 0.6669, 0.0528], ["Si", 0.333, 0.9997, 0.0528], ["Si", 0.1664, 0.1662, 0.0525], ["Si", 0.3336, 0.5002, 0.0533], ["Si", 0.4999, 0.8335, 0.0527], ["Si", 0.4993, 0.3324, 0.0532], ["Si", 0.6662, 0.6666, 0.0528], ["Si", 0.8336, 0.0002, 0.053], ["Si", 0.6668, 0.1661, 0.0522], ["Si", 0.8331, 0.4993, 0.0528], ["Si", 0.0002, 0.8335, 0.0527], ["Si", 0.9997, 0.333, 0.0525], ["C", 0.1667, 0.5, 0.0661], ["C", 0.3333, 0.8333, 0.0661], ["C", 0.1667, 1.0, 0.0661], ["C", 0.3333, 0.3333, 0.0661], ["C", 0.5, 0.6667, 0.0661], ["C", 0.5, 0.1667, 0.0661], ["C", 0.6667, 0.5, 0.0661], ["C", 0.8333, 0.8333, 0.0661], ["C", 0.6667, 1.0, 0.0661], ["C", 0.8333, 0.3333, 0.0661], ["C", 0.0, 0.6667, 0.0661], ["C", 0.0, 0.1667, 0.0661], ["Si", 0.1667, 0.5, 0.106], ["Si", 0.3333, 0.8333, 0.106], ["Si", 0.1667, 1.0, 0.106], ["Si", 0.3333, 0.3333, 0.106], ["Si", 0.5, 0.6667, 0.106], ["Si", 0.5, 0.1667, 0.106], ["Si", 0.6667, 0.5, 0.106], ["Si", 0.8333, 0.8333, 0.106], ["Si", 0.6667, 1.0, 0.106], ["Si", 0.8333, 0.3333, 0.106], ["Si", 0.0, 0.6667, 0.106], ["Si", 0.0, 0.1667, 0.106], ["C", 0.1667, 0.6667, 0.1192], ["C", 0.3333, 0.0, 0.1192], ["C", 0.1667, 0.1667, 0.1192], ["C", 0.3333, 0.5, 0.1192], ["C", 0.5, 0.8333, 0.1192], ["C", 0.5, 0.3333, 0.1192], ["C", 0.6667, 0.6667, 0.1192], ["C", 0.8333, 0.0, 0.1192], ["C", 0.6667, 0.1667, 0.1192], ["C", 0.8333, 0.5, 0.1192], ["C", 0.0, 0.8333, 0.1192], ["C", 0.0, 0.3333, 0.1192], ["Si", 0.1667, 0.6667, 0.159], ["Si", 0.3333, 0.0, 0.159], ["Si", 0.1667, 0.1667, 0.159], ["Si", 0.3333, 0.5, 0.159], ["Si", 0.5, 0.8333, 0.159], ["Si", 0.5, 0.3333, 0.159], ["Si", 0.6667, 0.6667, 0.159], ["Si", 0.8333, 0.0, 0.159], ["Si", 0.6667, 0.1667, 0.159], ["Si", 0.8333, 0.5, 0.159], ["Si", 0.0, 0.8333, 0.159], ["Si", 0.0, 0.3333, 0.159], ["C", 1.0, 0.5, 0.1721], ["C", 0.1667, 0.8333, 0.1721], ["C", 0.0, 0.0, 0.1721], ["C", 0.1667, 0.3333, 0.1721], ["C", 0.3333, 0.6667, 0.1721], ["C", 0.3333, 0.1667, 0.1721], ["C", 0.5, 0.5, 0.1721], ["C", 0.6667, 0.8333, 0.1721], ["C", 0.5, 1.0, 0.1721], ["C", 0.6667, 0.3333, 0.1721], ["C", 0.8333, 0.6667, 0.1721], ["C", 0.8333, 0.1667, 0.1721], ["Si", 1.0, 0.5, 0.212], ["Si", 0.1667, 0.8333, 0.212], ["Si", 0.0, 0.0, 0.212], ["Si", 0.1667, 0.3333, 0.212], ["Si", 0.3333, 0.6667, 0.212], ["Si", 0.3333, 0.1667, 0.212], ["Si", 0.5, 0.5, 0.212], ["Si", 0.6667, 0.8333, 0.212], ["Si", 0.5, 1.0, 0.212], ["Si", 0.6667, 0.3333, 0.212], ["Si", 0.8333, 0.6667, 0.212], ["Si", 0.8333, 0.1667, 0.212], ["C", 0.1667, 0.6667, 0.2252], ["C", 0.3333, 0.0, 0.2252], ["C", 0.1667, 0.1667, 0.2252], ["C", 0.3333, 0.5, 0.2252], ["C", 0.5, 0.8333, 0.2252], ["C", 0.5, 0.3333, 0.2252], ["C", 0.6667, 0.6667, 0.2252], ["C", 0.8333, 0.0, 0.2252], ["C", 0.6667, 0.1667, 0.2252], ["C", 0.8333, 0.5, 0.2252], ["C", 0.0, 0.8333, 0.2252], ["C", 0.0, 0.3333, 0.2252], ["H", 0.1667, 0.6667, 0.2477], ["H", 0.3333, 0.0, 0.2477], ["H", 0.1667, 0.1667, 0.2477], ["H", 0.3333, 0.5, 0.2477], ["H", 0.5, 0.8333, 0.2477], ["H", 0.5, 0.3333, 0.2477], ["H", 0.6667, 0.6667, 0.2477], ["H", 0.8333, 0.0, 0.2477], ["H", 0.6667, 0.1667, 0.2477], ["H", 0.8333, 0.5, 0.2477], ["H", 0.0, 0.8333, 0.2477], ["H", 0.0, 0.3333, 0.2477], ["O", 0.5426, 0.2623, 0.7116], ["O", 0.0079, 0.5133, 0.9655], ["Ta", 0.3374, 0.4998, 0.9404], ["Ta", 0.8635, 0.0279, 0.9368], ["Sc", 0.4889, 0.6682, 0.6394], ["Sc", 0.5254, 0.8446, 0.9378], ["O", 0.4, 0.7755, 0.6595], ["Sc", 0.3815, 0.1373, 0.7409], ["O", 0.6518, 0.7926, 0.6673], ["O", 0.0182, 0.6461, 0.6556], ["O", 0.5524, 0.232, 0.7727], ["Ta", 0.8417, 0.899, 0.6435], ["O", 0.6671, 0.2426, 0.8191], ["O", 0.1788, 0.68, 0.8077], ["O", 0.846, 0.8417, 0.9182], ["O", 0.869, 0.1995, 0.6108], ["O", 0.0147, 0.1585, 0.7178], ["O", 0.4047, 0.2923, 0.8205], ["O", 0.3837, 0.9566, 0.7428], ["O", 0.9866, 0.9965, 0.9652], ["Ta", 0.1421, 0.1265, 0.6937], ["O", 0.3433, 0.1582, 0.9644], ["O", 0.1918, 0.0268, 0.7176], ["O", 0.6648, 0.4205, 0.6689], ["O", 0.4728, 0.1598, 0.9194], ["O", 0.2653, 0.9104, 0.6577], ["O", 0.8005, 0.6931, 0.6574], ["O", 0.9628, 0.3881, 0.7964], ["O", 0.4361, 0.9612, 0.8021], ["O", 0.338, 0.1691, 0.6123], ["Sc", 0.3058, 0.3231, 0.6351], ["O", 0.3281, 0.6672, 0.6106], ["O", 0.4256, 0.4819, 0.6637], ["Sc", 0.1333, 0.6328, 0.936], ["O", 0.8305, 0.6637, 0.9662], ["O", 0.8475, 0.6603, 0.6093], ["Sc", 0.1654, 0.3087, 0.8922], ["O", 0.1948, 0.9661, 0.9046], ["O", 0.4722, 0.4966, 0.6113], ["O", 0.0821, 0.1428, 0.8106], ["O", 0.6947, 0.9899, 0.9181], ["O", 0.3485, 0.3477, 0.9189], ["O", 0.9153, 0.9781, 0.7652], ["Ta", 0.0053, 0.3245, 0.6397], ["O", 0.9758, 0.9813, 0.6125], ["Ta", 0.3161, 0.9822, 0.9365], ["O", 0.7234, 0.8958, 0.718], ["O", 0.3138, 0.3039, 0.7135], ["O", 0.4763, 0.9856, 0.9642], ["O", 0.4917, 0.6558, 0.9231], ["O", 0.1755, 0.8084, 0.6099], ["O", 0.2759, 0.0583, 0.7832], ["O", 0.3306, 0.8287, 0.9215], ["O", 0.1856, 0.3951, 0.8542], ["O", 0.8415, 0.4403, 0.7181], ["Ta", 0.8459, 0.0579, 0.7397], ["O", 0.1902, 0.3555, 0.9665], ["O", 0.913, 0.7227, 0.7209], ["Ta", 0.7252, 0.2957, 0.6934], ["O", 0.7771, 0.1597, 0.7636], ["O", 0.6566, 0.4884, 0.917], ["Ta", 0.5124, 0.3299, 0.9381], ["O", 0.0781, 0.905, 0.8354], ["Ta", 0.7676, 0.3056, 0.7849], ["Ta", 0.4889, 0.4034, 0.693], ["O", 0.2634, 0.4396, 0.7966], ["Sc", 0.6286, 0.9594, 0.6806], ["Ta", 0.8291, 0.5369, 0.6403], ["O", 0.3303, 0.7003, 0.7655], ["O", 0.4827, 0.0159, 0.6124], ["Ta", 0.9435, 0.609, 0.746], ["O", 0.2076, 0.1771, 0.8642], ["O", 0.4861, 0.4731, 0.966], ["Ta", 0.8266, 0.667, 0.9276], ["O", 0.9994, 0.1558, 0.9115], ["O", 0.1587, 0.5096, 0.6517], ["O", 0.8088, 0.048, 0.6554], ["O", 0.188, 0.4877, 0.9165], ["O", 0.6715, 0.8203, 0.6129], ["O", 0.1741, 0.8413, 0.9643], ["O", 0.6453, 0.3353, 0.9655], ["Ta", 0.2322, 0.3046, 0.8259], ["O", 0.9812, 0.9573, 0.6749], ["Ta", 0.2051, 0.0034, 0.8643], ["Ta", 0.1634, 0.5372, 0.7853], ["O", 0.861, 0.3538, 0.6603], ["Ta", 0.4605, 0.1514, 0.8097], ["Ta", 0.212, 0.7081, 0.6408], ["O", 0.9838, 0.6584, 0.9149], ["Ta", 0.2948, 0.8497, 0.775], ["O", 0.0799, 0.7868, 0.7688], ["O", 0.5977, 0.5649, 0.7135], ["O", 0.3821, 0.0633, 0.8483], ["O", 0.8021, 0.4962, 0.773], ["O", 0.5645, 0.1134, 0.6674], ["O", 0.3308, 0.6573, 0.9654], ["Sc", 0.7693, 0.7435, 0.6993], ["O", 0.6905, 0.3718, 0.6132], ["O", 0.993, 0.4919, 0.6114], ["O", 0.743, 0.1403, 0.7075], ["O", 0.8481, 0.1547, 0.9648], ["Sc", 0.0593, 0.9611, 0.7931], ["O", 0.1089, 0.2451, 0.6598], ["O", 0.0745, 0.5393, 0.7488], ["Ta", 0.4078, 0.0763, 0.6436], ["O", 0.1582, 0.3387, 0.6096], ["O", 0.3351, 0.1941, 0.6657], ["O", 0.6756, 0.851, 0.9658]]}, "definitions": "The barrier for holes is the channel's valence edge less the insulator's, and that for electrons is the insulator's conduction edge less the channel's. By our own rule, the glass's valence edge passes over one filled level for every 20 anions, which in oxides usually puts it 0.2 to 0.7 eV under the highest, and with nitrogen can put it further. Its conduction edge passes over up to as many empty levels that are spread over fewer than ten atoms.", "run_times": ["r²SCAN and HSE06 on the channel's crystal (8 atoms): 8 s on 16 vCPUs (Intel Xeon).", "melt, quench and vibrations of the glass with PET-MAD, 6 runs (96 atoms): 1,505 to 1,688 s each on 4 vCPUs (AMD EPYC).", "r²SCAN relaxation of the glass in the DFT code, 6 runs (96 atoms): 323 to 549 s each on 16 vCPUs (Intel Xeon).", "levels of the glass in the DFT code, once with HSE06 and twice with dielectric-dependent PBE0, 6 runs (96 atoms): 288 to 812 s each on 16 vCPUs (Intel Xeon).", "melt and quench of the insulator on the channel with PET-MAD, 10 runs (276 atoms): 730 to 1,356 s each on 16 vCPUs (AMD EPYC, Intel Xeon).", "r²SCAN relaxation of the stack in the DFT code, 10 runs (372 atoms): 285 to 826 s each on 16 vCPUs (AMD EPYC, Intel Xeon)."]}